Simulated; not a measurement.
{"formula": "RbFeOsP2", "space_group": "I-4m2", "property": "Mössbauer parameters", "of": {"nucleus": "189Os"}, "method": {"name": "r²SCAN", "program": "dft", "known_error": "These runs use the DFT code's usual PAW data, as the ground state did."}, "notes": ["The parameters are for atoms at rest. Velocities are for the γ ray of 36.2 keV. The coupling is eQVzz, for the ground level's tabulated quadrupole moment Q of +860 mb (Stone, IAEA, INDC(NDS)-0833, 2021).", "The hyperfine field rests on the calculated magnetic order, leaves out its orbital and dipolar parts, which can be as large, and isn't given as a value. It has hardly been tested at this nucleus, and may be several times off.", "The isomer shift is against a source of ¹⁸⁹Ir, from the density at the nucleus by a straight line that is fitted to the measured shifts of 5 sites. So few sites, none of them in an alloy, make the known error itself unsure, and three of them are complex ions, which we calculated in salts of our own choice. We haven't compared this nucleus's calculated couplings with measured ones.", "Spin–orbit coupling is left out, which can move the gradients at and beside Os. In our tests it moved some heavy elements' by next to nothing, and Bi's in Bi₂Se₃ by over half.", "The gradients are those of the magnetic state, whose order, uneven filling of the orbitals or slight distortion can give a site a gradient or an asymmetry that the structure's symmetry forbids.", "The remaining notes are on the crystal's structure and ground state.", "r²SCAN can give a metal moments that are too large, or that the real one lacks, and can choose the wrong order."], "structure": {"cell": {"a": 3.804, "c": 14.13}, "sites": [["Rb", "2a", 0, 0, 0], ["Fe", "2c", 0, 0.5, 0.25], ["Os", "2d", 0, 0.5, 0.75], ["P", "4e", 0, 0, 0.3428]], "relaxed_in": "r²SCAN", "starting_structure": "a calculated one from the Open Quantum Materials Database"}, "values": {"sites": {"Os": {"isomer_shift_mm_per_s": -0.21, "quadrupole_coupling_mm_per_s": 9.87, "Vzz_1e21_V_per_m2": 13.9, "asymmetry": 0.0, "Vzz_axis": "along c", "contact_hyperfine_field_T": null}}}, "ground_state": {"method": "r²SCAN", "program": "dft", "energy_above_hull_meV_per_atom": 0, "magnetic_order": "antiferromagnetic"}, "notes_on_the_results": {"notes": ["At Os the calculation gives a contact hyperfine field of size 0.1 T.", "By Löwdin's projections in the DFT code, Os's d orbitals hold 7.18 electrons, and dxy + dx²−y² − (dxz + dyz)/2 − dz² is −0.24, with z along the axis of Vzz. These counts move charge from anions to cations, so they compare only between sites with like neighbours, and to about 0.03 electron. A positive imbalance makes Vzz more positive, but uneven p orbitals, which aren't counted, often outweigh it."]}, "run_times": {"this_property": ["r²SCAN single point with electric field gradients (10 atoms, 1,944 k-points, spin-polarised): 3.1 min on 16 vCPUs (Intel Xeon).", "r²SCAN single point with electric field gradients on a coarser k-mesh as a check (10 atoms, 864 k-points, spin-polarised): 4.2 min on 4 vCPUs (Intel Xeon).", "r²SCAN single point (10 atoms, 480 k-points, spin-polarised): 30 s on 16 vCPUs (Intel Xeon).", "Together these used 75 vCPU-minutes."]}}